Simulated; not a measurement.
{"formula": "CsZn4P3", "space_group": "P4/mmm", "property": "band gap under pressure", "method": {"name": "r²SCAN, from cells of slightly less and more volume with the shape and atoms relaxed, at 0 K", "program": "dft", "known_error": "In our tests of r²SCAN on nine mostly stiff crystals without moments, the gap's dE/d ln V was on average 1.0 eV from the measured one and its dE/dP 7 meV per GPa, though a soft crystal's error per GPa can be many times that."}, "caution": "Some of these results are doubtful; see the notes after them.", "structure": {"cell": {"a": 4.056, "c": 10.421}, "sites": [["Cs", "1a", 0, 0, 0], ["Zn", "4i", 0, 0.5, 0.3491], ["P", "1b", 0, 0, 0.5], ["P", "2h", 0.5, 0.5, 0.227]], "relaxed_in": "r²SCAN", "starting_structure": "a measured one from the Crystallography Open Database"}, "values": {"gap_slope_with_pressure_meV_per_GPa": 12.4, "gap_slope_with_log_volume_eV": -0.52, "least_direct_gap_slope_with_log_volume_eV": -0.52, "hydrostatic_bulk_modulus_GPa": 41.8}, "ground_state": {"method": "r²SCAN", "program": "dft", "energy_above_hull_meV_per_atom": 0, "band_gap_eV": 0.39, "magnetic_order": "none"}, "notes_on_the_results": {"notes": ["With 1% less and more volume (steps of 0.01 in ln V), and the shape and atoms relaxed, the pressure changes by +0.43 and −0.41 GPa, which is a bulk modulus of 41.8 GPa. Each 1% of volume changes a by 0.24% and c by 0.51%.", "The r²SCAN gap changes by +5 meV when squeezed and by −5 meV when stretched, so dE/d ln V is −0.52 eV and dE/dP is 12.4 meV per GPa.", "The gap stays direct, so the least direct gap has nearly the same slope.", "A slope of under 1 eV in the volume is within the method's error, so even its sign is unsure.", "The remaining notes are on the crystal's structure and ground state.", "Learned potentials relaxed some other structures of this formula and put them higher, and DFT didn't calculate them, so one may still be lower.", "In r²SCAN, a gap as narrow as this crystal's is often half the real one, or less."]}, "run_times": {"this_property": ["r²SCAN relaxation in a fixed cell, 5 runs (8 atoms, 256 k-points): from 9 s (1 step) to 21 s (4 steps) on 4 vCPUs (AMD EPYC), summing to 72 s.", "r²SCAN single point with band energies, 3 runs (8 atoms, 128 k-points, bands at 30 k-points): 9 to 11 s each on 4 vCPUs (AMD EPYC), summing to 30 s.", "Together these used 6.8 vCPU-minutes."]}}